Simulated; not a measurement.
{"formula": "ZrVS4", "space_group": "C2/m", "property": "electric field gradients and quadrupole couplings", "method": {"name": "r²SCAN+rVV10", "program": "dft", "known_error": "In our tests on 74 crystals, none a known magnet or with a U, 83 quadrupole couplings lay typically 10% from the measured ones, but small ones can be far off, and in four salts with nearly degenerate d orbitals Fe's Mössbauer splittings were mostly 1.6 to 3 times too large."}, "notes": ["The gradients are for atoms at rest. Vzz is the tensor's principal value of largest size. A coupling is the size of eQVzz/h, for the isotope's tabulated quadrupole moment Q (Stone, IAEA, INDC(NDS)-0833, 2021). A site's number counts its element's sites in the structure's order.", "The gradients are those of the magnetic state, whose order, uneven filling of the orbitals or slight distortion can give a site a gradient or an asymmetry that the structure's symmetry forbids. Where it makes a site's atoms differ, the largest is given. An NQR line leaves out the hyperfine field of that order, which would split it.", "The remaining notes are on the crystal's structure and ground state.", "Without a U, r²SCAN+rVV10 can turn an insulating sulfide or selenide with moments into a metal, as r²SCAN did GaV₄S₈ in our tests, though most such metals had no gap in HSE06 either.", "r²SCAN+rVV10 can give a metal moments that are too large, or that the real one lacks, and can choose the wrong order."], "caution": "Some of these results are doubtful; see the notes after them.", "values": {"sites": {"Zr": {"Vzz_1e21_V_per_m2": -3.02, "asymmetry": 0.81, "isotope": "91Zr", "quadrupole_coupling_size_MHz": 12.9, "highest_NQR_line_MHz": 3.51}, "V": {"Vzz_1e21_V_per_m2": -3.07, "asymmetry": 0.25, "Vzz_axis": "at 47° to its shortest bond (to S)", "isotope": "51V", "quadrupole_coupling_size_MHz": 3.87, "highest_NQR_line_MHz": 0.823}, "S1": {"Vzz_1e21_V_per_m2": -2.53, "asymmetry": 0.58, "isotope": "33S", "quadrupole_coupling_size_MHz": 4.25, "highest_NQR_line_MHz": 2.24}, "S2": {"Vzz_1e21_V_per_m2": 3.46, "asymmetry": 0.16, "isotope": "33S", "quadrupole_coupling_size_MHz": 5.81, "highest_NQR_line_MHz": 2.92}}}, "structure": {"cell": {"a": 13.009, "b": 3.499, "c": 6.026, "beta": 117.16}, "sites": [["Zr", "2a", 0, 0, 0], ["V", "2d", 0, 0.5, 0.5], ["S", "4i", 0.1207, 0, 0.7672], ["S", "4i", 0.3736, 0, 0.6928]], "relaxed_in": "r²SCAN+rVV10", "starting_structure": "a guess, made by putting other elements into a known structure and scaling its cell"}, "ground_state": {"method": "r²SCAN+rVV10", "program": "dft", "energy_above_hull_meV_per_atom": 114, "magnetic_order": "ferromagnetic", "kind_of_order_is_decided_in_this_method": false}, "notes_on_the_results": {"notes": ["By Löwdin's projections, V's d orbitals hold 3.61 electrons, and dxy + dx²−y² − (dxz + dyz)/2 − dz² is −0.29, with z along the axis of Vzz. These counts move charge from anions to cations, so they compare only between sites with like neighbours, and to about 0.03 electron. A positive imbalance makes Vzz more positive, but uneven p orbitals, which aren't counted, often outweigh it.", "At Zr, S1 and S2, a coarser mesh of k-points may change the gradient by up to a quarter, or by 0.04 × 10²¹ V/m² where it is small.", "Where the asymmetry is near 1, Vzz's sign and axis say little.", "The remaining notes are on the crystal's structure and ground state.", "The magnetic order is undecided, since the lowest states are too close to rank with confidence."]}, "run_times": {"this_property": ["r²SCAN+rVV10 single point with electric field gradients, 2 runs (6 atoms, spin-polarised): 39 s (1,536 k-points) and 94 s (3,456 k-points) on 16 vCPUs (AMD EPYC).", "r²SCAN+rVV10 single point (6 atoms, 768 k-points, spin-polarised): 26 s on 16 vCPUs (AMD EPYC).", "Together these used 42 vCPU-minutes."]}}